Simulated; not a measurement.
{"formula": "BiCrS2", "space_group": "R-3m", "property": "Bader charges", "method": {"name": "r²SCAN, with Bader's analysis of the density", "program": "our DFT code", "known_error": "In our tests on over 100 crystals, our DFT code's and VASP's mean charges of an element differed by 0.01 e in the median, and by about 0.3 e at most, in perchlorates, where our DFT code's match a calculation with all the electrons."}, "notes": ["A Bader charge is not an oxidation state: in a salt it's usually smaller, and in an alloy it also counts how the atoms share the space.", "Our own script averages the atoms' charges, and gives any maximum of the density on a bond between two like atoms of a non-metal or metalloid to those atoms.", "Electrons between the atoms, as in an electride, count as an atom's unless the density has a maximum there.", "The values leave out spin–orbit coupling.", "The remaining notes are on the crystal's structure and ground state.", "Without a U, r²SCAN can turn an insulating sulfide or selenide with moments into a metal, as r²SCAN did GaV₄S₈ in our tests, though most such metals had no gap in HSE06 either.", "r²SCAN can give a metal moments that are too large, or that the real one lacks, and can choose the wrong order."], "structure": {"cell": {"a": 3.52, "c": 24.515}, "sites": [["Bi", "3a", 0, 0, 0], ["Cr", "3b", 0, 0, 0.5], ["S", "6c", 0, 0, 0.1144]], "relaxed_in": "r²SCAN", "starting_structure": "a calculated one from the Alexandria database"}, "values": {"mean_charges_e": {"Bi": 0.49, "Cr": 1.42, "S": -0.95}, "mean_basin_volumes_Å3": {"Bi": 31.0, "Cr": 9.5, "S": 23.6}}, "ground_state": {"method": "r²SCAN", "program": "our DFT code", "energy_above_hull_meV_per_atom": 0, "magnetic_order": "antiferromagnetic"}, "run_times": {"this_property": ["Our DFT code, r²SCAN single point with Bader charges (8 atoms, 1,568 k-points, spin-polarised): 30 s on 16 vCPUs (AMD EPYC)."]}}